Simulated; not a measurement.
{"formula": "Rb3Zn2NiF9", "space_group": "P-3m1", "property": "magnetic ground state among collinear orders", "method": {"name": "r²SCAN+U (U = 2.4 eV on Ni)", "program": "dft", "known_error": "On oxides and halides with a U in our tests, it told rightly whether a magnet has a net moment or is an antiferromagnet in 158 of 184, missed measured ordered moments by 0.3 μB on average, and gave an order to 10 of 11 that really have none. Its competing phases and elements may have used any of our builds. Put on one zero, their energies agreed within 0.13 meV per atom in nine of ten, but about one magnetic run in fifty ended in another state."}, "notes": ["The moments are spins alone, and a site's is that within a sphere whose radius is about 0.4 of its atom's shortest bond.", "In our tests on five chlorides and bromides, the gap in r²SCAN with a U was up to 1.5 eV too narrow. We have tested no fluoride, whose gap may be several eV too narrow.", "The nearest spins form triangles, whose three spins can't all be opposed. So a non-collinear order, which this search leaves out, may be lower."], "caution": "Some of these results are doubtful; see the notes after them.", "values": {"magnetic_order": "antiferromagnetic", "kind_of_order_is_decided_in_this_method": true, "net_moment_μB_per_formula_unit": 0.0, "site_moments_μB": {"Ni": [1.76, -1.76]}, "list_of_orders": [{"order": "the ground state's order (spins opposed in 2/3 of the Ni–Ni pairs at 5.79 Å and all at 7.09 Å)", "energy_meV_per_magnetic_atom": -1.6}, {"order": "spins opposed in 2/3 of the Ni–Ni pairs at 5.79 Å and none at 7.09 Å", "energy_meV_per_magnetic_atom": -1.6}, {"order": "spins opposed in none of the Ni–Ni pairs at 5.79 Å and all at 7.09 Å", "energy_meV_per_magnetic_atom": -0.1}, {"order": "parallel spins", "energy_meV_per_magnetic_atom": 0}]}, "structure": {"cell": {"a": 5.792, "c": 7.094}, "sites": [["Rb", "1a", 0, 0, 0], ["Rb", "2d", "1/3", "2/3", 0.3339], ["Zn", "2d", "1/3", "2/3", 0.8324], ["Ni", "1b", 0, 0, 0.5], ["F", "3e", 0.5, 0, 0], ["F", "6i", 0.1659, 0.8341, 0.6656]], "relaxed_in": "r²SCAN+U (U = 2.4 eV on Ni)", "starting_structure": "a calculated one from the Alexandria database"}, "ground_state": {"method": "r²SCAN+U", "program": "dft", "energy_above_hull_meV_per_atom": 2}, "notes_on_the_results": {"notes": ["By their coarse meshes of k-points, the list's energies can be several meV off.", "Spins are opposed in 2/3 of the Ni–Ni pairs at 5.79 Å and in all at 7.09 Å. The spins form alternating (011) layers, 4.1 Å apart.", "This is the lowest state found from five collinear starts. The list's distances and energies, per Ni, are from rougher runs with fewer k-points, on the structure relaxed from parallel spins. With the full k-points, and relaxed only where that promised a gain, this state lies 1.6 meV per Ni below parallel spins. Relaxing this order promised next to no gain, so its structure is the one to which the parallel start relaxed. The list leaves out the state without moments, which lies at +2952."]}}